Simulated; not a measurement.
{"formula": "ScGeTaO6", "space_group": "P4_2nm", "property": "electric field gradients and quadrupole couplings", "method": {"name": "r²SCAN", "program": "dft", "known_error": "In our tests on 74 crystals, 83 quadrupole couplings of various elements lay typically 10% from the measured ones, and within 25% four times in five, though small ones can be far off."}, "notes": ["The gradients are for atoms at rest. Vzz is the tensor's principal value of largest size. A coupling is the size of eQVzz/h, for the isotope's tabulated quadrupole moment Q (Stone, IAEA, INDC(NDS)-0833, 2021). A site's number counts its element's sites in the structure's order.", "Spin–orbit coupling is left out, which can move the gradients at and beside Ta. In our tests it moved some heavy elements' by next to nothing, and Bi's in Bi₂Se₃ by over half.", "The remaining notes are on the crystal's structure and ground state.", "The gap in r²SCAN is typically 20 to 30% too narrow, by our tests."], "structure": {"cell": {"a": 4.649, "c": 9.135}, "sites": [["Sc", "2a", 0, 0, 0], ["Ge", "2a", 0, 0, 0.3303], ["Ta", "2a", 0, 0, 0.6673], ["O", "4c", 0.1836, 0.1836, 0.4898], ["O", "4c", 0.1962, 0.1962, 0.178], ["O", "4c", 0.208, 0.208, 0.8192]], "relaxed_in": "r²SCAN", "starting_structure": "a calculated one from the Alexandria database"}, "values": {"sites": {"Sc": {"Vzz_1e21_V_per_m2": 2.86, "asymmetry": 0.22, "Vzz_axis": "at right angles to c", "isotope": "45Sc", "quadrupole_coupling_size_MHz": 15.2, "highest_NQR_line_MHz": 3.24}, "Ge": {"Vzz_1e21_V_per_m2": 3.27, "asymmetry": 0.5, "isotope": "73Ge", "quadrupole_coupling_size_MHz": 15.5, "highest_NQR_line_MHz": 2.53}, "Ta": {"Vzz_1e21_V_per_m2": -12.7, "asymmetry": 0.55, "isotope": "181Ta", "quadrupole_coupling_size_MHz": 971, "highest_NQR_line_MHz": 201}, "O1": {"Vzz_1e21_V_per_m2": 6.07, "asymmetry": 0.35, "isotope": "17O", "quadrupole_coupling_size_MHz": 3.75, "highest_NQR_line_MHz": 1.1}, "O2": {"Vzz_1e21_V_per_m2": 7.18, "asymmetry": 0.54, "isotope": "17O", "quadrupole_coupling_size_MHz": 4.44, "highest_NQR_line_MHz": 1.27}, "O3": {"Vzz_1e21_V_per_m2": 6.76, "asymmetry": 0.77, "isotope": "17O", "quadrupole_coupling_size_MHz": 4.19, "highest_NQR_line_MHz": 1.15}}}, "ground_state": {"method": "r²SCAN", "program": "dft", "energy_above_hull_meV_per_atom": 57, "magnetic_order": "none"}, "run_times": {"this_property": ["r²SCAN single point with electric field gradients (18 atoms, 192 k-points): 22 s on 4 vCPUs (AMD EPYC)."]}}